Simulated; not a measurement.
{"formula": "Ca2Y3Si3O13", "space_group": "P6_3/m", "property": "relaxed structure and formation energy", "method": {"name": "r²SCAN", "program": "dft", "known_error": "On oxides and halides in our tests, it missed measured formation enthalpies by 0.07 eV per atom and volumes by 1% on average. Its competing phases and elements may have used any of our builds. Put on one zero, their energies agreed within 0.13 meV per atom in nine of ten, but about one magnetic run in fifty ended in another state."}, "notes": ["A learned potential took the relaxation's first steps, and DFT finished it. No distortion of lower symmetry was looked for, except any that an order of spins or orbitals brings, so the crystal may be unstable against one.", "The hull is built from a list of measured and predicted phases of these elements, in the same method. Most of those were relaxed by a learned potential and then loosely by DFT, which in a few left the potential's cell as it was.", "In our tests the cohesive energies of 22 transition metals missed by 0.4 eV per atom on average, and a compound carries its elements' errors in proportion.", "A label such as O1 counts that element's sites, in the structure's order.", "Our list of phases has no other structure of this formula, so none was compared.", "The relaxed crystal is itself among the listed phases, one from the Materials Project.", "Where the moments lie on non-metals, the gap in r²SCAN can be far narrower than a hybrid functional's.", "r²SCAN can choose the wrong magnetic order, or give one to a crystal that really has none."], "caution": "Some of these results are doubtful; see the notes after them.", "values": {"formation_energy_eV_per_atom": -3.399, "energy_above_hull_meV_per_atom": 37, "cohesive_energy_eV_per_atom": 6.61, "band_gap_eV": 0.34, "gap_is_direct": false, "least_direct_gap_eV": 0.37, "density_g_per_cm3": 4.06, "volume_Å3_per_atom": 12.45, "magnetic_order": "ferromagnetic", "kind_of_order_is_decided_in_this_method": false, "net_moment_μB_per_formula_unit": 1.0, "dimensions_of_bonding": 3, "is_polar": false, "nearest_neighbours_Å": {"Si–O": 1.61, "Y–O": 2.25, "Ca–O": 2.38}, "neighbours": {"Ca": "9 O (3 at 2.38, 3 at 2.49 and 3 at 2.88 Å)", "Y": "7 O at 2.25 to 2.48 Å [distorted YO₇ pentagonal bipyramid]", "Si": "4 O (1 at 1.61 and 3 at 1.63 Å) [SiO₄ tetrahedron, angles 102 to 114°]", "O1": "3 Y at 2.38 Å", "O2 and O3": "1 Si at 1.61 to 1.63 Å, 2 Ca at 2.38 to 2.49 Å and 1 Y at 2.25 to 2.48 Å", "O4": "1 Si at 1.63 Å, 2 Y at 2.28 and 2.40 Å and 1 Ca at 2.88 Å"}, "shortest_distances_of_other_pairs_Å": {"Y–Si": 3.05, "Ca–Si": 3.28, "Ca–Ca": 3.39, "Ca–Y": 3.91}, "lowest_mixture_of_other_formulas": [{"formula": "CaY4Si3O13", "space_group": "P6_3", "share_of_atoms": 0.75, "formation_energy_eV_per_atom": -3.58, "structure_is_by_analogy": true}, {"formula": "Ca8Si5O18", "space_group": "Pbcn", "share_of_atoms": 0.184, "formation_energy_eV_per_atom": -3.312, "structure_is_from": "the Materials Project"}, {"formula": "Ca2SiO4", "space_group": "Pnma", "share_of_atoms": 0.042, "formation_energy_eV_per_atom": -3.327, "structure_is_from": "the Materials Project"}, {"formula": "O2", "space_group": "C2/m", "share_of_atoms": 0.024, "formation_energy_eV_per_atom": -0.028, "structure_is_from": "the Materials Project"}], "energy_above_that_mixture_meV_per_atom": 37}, "structure": {"cell": {"a": 9.392, "c": 6.848}, "sites": [["Ca", "4f", "1/3", "2/3", 0.0023], ["Y", "6h", 0.0057, 0.2567, 0.25], ["Si", "6h", 0.3873, 0.3651, 0.25], ["O", "2a", 0, 0, 0.25], ["O", "6h", 0.1755, 0.7008, 0.25], ["O", "6h", 0.5275, 0.1147, 0.25], ["O", "12i", 0.0891, 0.3277, 0.5647]], "relaxed_in": "r²SCAN", "before_relaxation": {"source": "a calculated one from the Materials Project", "space_group": "P6_3/m", "cell": {"a": 9.472, "c": 6.914}, "sites": [["Ca", "4f", "1/3", "2/3", 0.0023], ["Y", "6h", 0.0054, 0.2458, 0.25], ["Si", "6h", 0.3909, 0.3681, 0.25], ["O", "2a", 0, 0, 0.25], ["O", "6h", 0.1758, 0.7009, 0.25], ["O", "6h", 0.5248, 0.1155, 0.25], ["O", "12i", 0.0883, 0.33, 0.5642]]}}, "notes_on_the_results": {"notes": ["Through its 9 O, Ca shares faces with 2 Ca, edges with 6 Y and 3 Si, and corners with 3 Si. Through its 7 O, Y shares edges with 4 Ca and 1 Si, and corners with 6 Y and 4 Si. Through its 4 O, Si shares edges with 2 Ca and 1 Y, and corners with 2 Ca and 4 Y.", "The formation energy is relative to fcc Ca, hcp Y (ferromagnetic in r²SCAN, unlike the real metal; the moments lower that metal by about 40 meV per Y atom), diamond Si and O₂ molecules.", "The magnetic order is undecided, since the lowest states are too close to rank with confidence.", "The band gap is indirect, from a point near k = (0.15, 0.15, 0) to K. At their nearest, the two edges' k-points lie 0.25 Å⁻¹ apart. Both edges of the gap belong to the minority spin. The least direct gap within one spin lies at a point near k = (0.25, 0.19, 0). Here k is in the reciprocal axes of the conventional cell."]}, "run_times": {"relaxation_and_ground_state": ["The learned potential PET-MAD, first guess at the structure, which DFT may not use (42 atoms): 23 s on 4 vCPUs (AMD EPYC).", "r²SCAN single point, 11 runs: from 9 s (42 atoms, 36 k-points, spin-polarised, light settings) to 73 s (84 atoms, 32 k-points, spin-polarised, light settings) on 16 vCPUs (AMD EPYC), summing to 6.2 min.", "r²SCAN single point (42 atoms, 36 k-points, light settings): 19 s on 4 vCPUs (AMD EPYC).", "r²SCAN relaxation, 3 runs (42 atoms): from 18 s (96 k-points, 2 steps) to 58 s (96 k-points, spin-polarised, 10 steps) on 16 vCPUs (AMD EPYC), summing to 95 s.", "r²SCAN single point with band energies, 3 runs (42 atoms, 96 k-points, spin-polarised): from 24 s (bands at 14 k-points) to 47 s (bands at 42 k-points) on 16 vCPUs (AMD EPYC), summing to 1.8 min.", "Together these used 2.6 vCPU-hours."]}}